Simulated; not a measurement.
{"formula": "Nb2Cu3Zn", "space_group": "P6_3/mmc", "property": "magnetic ground state among collinear orders", "method": {"name": "r²SCAN", "program": "dft", "known_error": "On metals with no moment on V to Ni or in an f shell in our tests, it told rightly whether a magnet has a net moment or is an antiferromagnet in 4 of 7, gave moments to 7 of 18 that have no magnetic order, and made weak magnets' moments several times too large. Its competing phases and elements may have used any of our builds. Put on one zero, their energies agreed within 0.13 meV per atom in nine of ten, but about one magnetic run in fifty ended in another state."}, "notes": ["The moments are spins alone, and a site's is that within a sphere whose radius is about 0.4 of its atom's shortest bond.", "r²SCAN can give a metal moments that are too large, or that the real one lacks, and can choose the wrong order."], "caution": "Some of these results are doubtful; see the notes after them.", "structure": {"cell": {"a": 4.946, "c": 7.881}, "sites": [["Nb", "4f", "1/3", "2/3", 0.0624], ["Cu", "6h", 0.8294, 0.6588, 0.25], ["Zn", "2a", 0, 0, 0]], "relaxed_in": "r²SCAN", "starting_structure": "a calculated one from the Alexandria database"}, "values": {"magnetic_order": "ferromagnetic", "kind_of_order_is_decided_in_this_method": true, "net_moment_μB_per_formula_unit": 2.26, "magnetisation_T": 0.31, "site_moments_μB": {"Nb": 0.69, "Cu": 0.1}, "spin_polarisation_at_fermi_level_percent": -46, "list_of_orders": [{"order": "parallel spins", "energy_meV_per_magnetic_atom": 0}, {"order": "spins opposed in none of the Nb–Nb pairs at 2.96 Å, 1/3 at 3.02 Å and all at 5.80 Å", "energy_meV_per_magnetic_atom": 24}, {"order": "spins opposed in none of the Nb–Nb pairs at 2.96 Å, 1/3 at 3.02 Å and 2/3 at 5.80 Å", "energy_meV_per_magnetic_atom": 28}, {"order": "spins opposed in none of the Nb–Nb pairs at 2.96 Å, half at 3.02 Å and half at 5.80 Å (0.6 μB on Nb)", "energy_meV_per_magnetic_atom": 34}, {"order": "spins opposed in all of the Nb–Nb pairs at 2.96 Å, none at 3.02 Å and none at 5.80 Å (0.5 μB on Nb)", "energy_meV_per_magnetic_atom": 41}]}, "ground_state": {"method": "r²SCAN", "program": "dft", "energy_above_hull_meV_per_atom": 65}, "notes_on_the_results": {"notes": ["By their coarse meshes of k-points, the list's energies can be several meV off.", "The polarisation is averaged over about 0.1 eV, and is negative since it favours the minority spin.", "This is the lowest state found from 11 collinear starts. The list's distances and energies, per Nb, are from rougher runs with fewer k-points, on the structure relaxed from parallel spins. With the two compared states relaxed and with the full k-points, the best other state lies 22 meV per Nb higher. The list leaves out further states, from +41 up."]}}